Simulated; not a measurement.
{"formula": "Ca3La", "space_group": "P4/nmm", "property": "magnetic moments under pressure", "method": {"name": "r²SCAN, from cells of slightly less and more volume with the shape and atoms relaxed, at 0 K", "program": "dft", "known_error": "In our tests of r²SCAN on three strongly magnetic metals, the net moment's fall with pressure was within 12% of the measured one in two of them, but three times too small in YFe₂, and in 29 crystals whose d ln m/d ln V was 1 or more, another meta-GGA found no magnetic order in half, and typically differed by a factor of two in the rest."}, "notes": ["The remaining notes are on the crystal's structure and ground state.", "r²SCAN can give a metal moments that are too large, or that the real one lacks, and can choose the wrong order."], "caution": "The crystal's structure or ground state is in some doubt; see the notes after the results.", "structure": {"origin_choice": 2, "cell": {"a": 3.871, "c": 22.45}, "sites": [["Ca", "2c", 0.25, 0.25, 0.0632], ["Ca", "2c", 0.25, 0.25, 0.3181], ["Ca", "2c", 0.25, 0.25, 0.8104], ["La", "2c", 0.25, 0.25, 0.5557]], "relaxed_in": "r²SCAN", "starting_structure": "a calculated one from the Alexandria database"}, "values": {"log_moment_slope_with_log_volume": 1.76, "hydrostatic_bulk_modulus_GPa": 18.9}, "ground_state": {"method": "r²SCAN", "program": "dft", "energy_above_hull_meV_per_atom": 9, "magnetic_order": "antiferromagnetic"}, "notes_on_the_results": {"notes": ["With 2% less and more volume (steps of 0.02 in ln V), and the shape and atoms relaxed, in the same magnetic order, the pressure changes by +0.39 and −0.37 GPa, which is a bulk modulus of 18.9 GPa. Each 1% of volume changes a by 0.33% and c by 0.33%.", "The integral of the spin density's size, which is 0.32 μB per atom, changes by −3.77% when squeezed and by +3.28% when stretched, so d ln m/d ln V is 1.76.", "The remaining notes are on the crystal's structure and ground state.", "Learned potentials relaxed some other structures of this formula and put them higher, and DFT didn't calculate them, so one may still be lower.", "In its magnetic order, a distortion shifts atoms by up to 0.01 Å, which is averaged out in the structure that is given."]}, "run_times": {"this_property": ["r²SCAN relaxation in a fixed cell, 9 runs (16 atoms, 160 k-points, spin-polarised): from 94 s (1 step) to 3.0 min (3 steps) on 16 vCPUs (AMD EPYC), summing to 21 min."]}}